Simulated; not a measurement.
{"formula": "ZrS3", "space_group": "P2_1/m", "property": "relaxed structure and ground state", "method": {"name": "BLYP", "program": "dft", "in_general": "The crystal is relaxed with density functional theory in a plane-wave PAW code, using BLYP, a GGA functional, with spin. DFT starts from a learned potential's guess (PET-MAD or PET-OMat) where that lies near the starting structure, and from the starting structure too where the guess goes far. A few collinear magnetic orders are tried wherever a moment survives, and the relaxation keeps the starting symmetry unless such an order lowers it. All this is at 0 K, for perfectly ordered crystals, without zero-point energy, spin–orbit coupling, a Hubbard U or long-range dispersion forces."}, "caution": "Some of these results are doubtful; see the notes after them.", "structure": {"cell": {"a": 5.323, "b": 3.719, "c": 14.337, "beta": 92.32}, "sites": [["Zr", "2e", 0.2393, 0.25, 0.4019], ["S", "2e", -0.0296, 0.25, 0.7094], ["S", "2e", 0.5753, 0.25, 0.7094], ["S", "2e", 0.7464, 0.25, 0.4669]], "relaxed_in": "BLYP", "starting_structure": "a calculated one from the Materials Project", "before_relaxation": {"space_group": "P2_1/m", "cell": {"a": 5.178, "b": 3.652, "c": 9.198, "beta": 97.42}, "sites": [["Zr", "2e", 0.2152, 0.25, 0.3482], ["S", "2e", 0.0234, 0.25, 0.8238], ["S", "2e", 0.6257, 0.25, 0.8241], ["S", "2e", 0.7379, 0.25, 0.4472]]}}, "values": {"volume_Å3_per_atom": 35.45, "density_g_per_cm3": 2.19, "formation_energy_eV_per_atom": -1.241, "band_gap_eV": 1.3, "least_direct_gap_eV": 1.3, "magnetic_order": "none"}, "notes_on_the_results": {"notes": ["Relaxed ZrS₃: space group P2_1/m, 8 atoms in the primitive cell, 35.45 Å³ per atom, 2.19 g/cm³", "Neighbours: Zr has 8 S (2 at 2.64, 4 at 2.67 and 2 at 2.82 Å). S1 has 1 S at 2.10 Å and 2 Zr at 2.67 Å. S2 has 1 S at 2.10 Å and 2 Zr at 2.67 Å. S3 has 4 Zr (2 at 2.64 and 2 at 2.82 Å). The shortest Zr–Zr distance is 3.72 Å.", "The strongest bonds, judged by their lengths, form layers.", "DFT ends in this structure from a learned potential's guess, which lay near the starting structure.", "Formation energy: −1.241 eV per atom, from hcp Zr (space group P6_3/mmc) and orthorhombic S₈ (space group Fddd).", "Magnetism: no moments survive from a start with parallel spins.", "Band gap (BLYP): 1.30 eV, direct, at the zone-boundary point k = (0, 0, 0.5). The valence bands are as high at Γ, to within 0.01 eV. Here k is in the reciprocal axes of the conventional cell."], "on_the_method": {"caveats": ["Its layers, chains or molecules are all but unbound in this functional, so its volume probably depends on where the relaxation stopped."]}}, "run_times": {"this_calculation": ["BLYP single point (8 atoms, 60 k-points, spin-polarised): 6 s on 4 vCPUs (AMD EPYC).", "BLYP relaxation, 2 runs (8 atoms): 4 s (40 k-points, cell with vacuum, 2 steps) and 46 s (60 k-points, 30 steps) on 4 vCPUs (AMD EPYC).", "BLYP relaxation (8 atoms, 140 k-points, cell with vacuum, 2 steps): 5 s on 16 vCPUs (AMD EPYC).", "BLYP single point with band energies, 2 runs (8 atoms, 40 k-points, cell with vacuum): 5 s (bands at 14 k-points) and 9 s (bands at 83 k-points) on 4 vCPUs (AMD EPYC).", "Together these used 6.0 vCPU-minutes."]}}